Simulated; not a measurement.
{"formula": "Ba2ScTaS6", "space_group": "P2_1/c", "property": "elastic stiffness", "method": {"name": "r²SCAN, from the stresses under strains of about 1% with the atoms relaxed, at 0 K", "program": "dft", "known_error": "In our tests of r²SCAN on semiconductors and insulators without moments, the bulk modulus was typically 6% from the measured one (167 crystals), and the shear modulus 4%, mostly too high (57)."}, "notes": ["The constants are the independent ones, in Voigt's notation, with x along a and y in the plane of a and b.", "The first three moduli are a polycrystal's, as Hill's means of Reuss's and Voigt's bounds, and they give the sound speeds and the Debye temperature. The hydrostatic bulk modulus is a single crystal's, in the limit of zero pressure. The minimum conductivity is Cahill's estimate of what vibrations alone would carry in the same solid fully disordered, at high temperature, and isn't the crystal's.", "An elastically stable crystal can still have unstable vibrations.", "The values leave out spin–orbit coupling."], "values": {"bulk_modulus_GPa": 75.8, "shear_modulus_GPa": 34.6, "young_modulus_GPa": 90.1, "poisson_ratio": 0.3, "elastically_stable": true, "elastic_constants_GPa": {"C11": 112, "C12": 59.4, "C13": 60.1, "C22": 114, "C23": 43.7, "C33": 131, "C44": 36.5, "C55": 37.2, "C66": 37.6, "C15": -1.3, "C25": -1.1, "C35": 0.8, "C46": -1.3}, "density_g_per_cm3": 4.8, "hydrostatic_bulk_modulus_GPa": 75.6, "bulk_modulus_bounds_GPa": [75.6, 75.9], "shear_modulus_bounds_GPa": [34.1, 35.2], "universal_anisotropy_index": 0.17, "bulk_over_shear_modulus": 2.19, "young_moduli_along_x_y_z_GPa": [68.5, 81.4, 96.6], "linear_compressibilities_along_x_y_z_per_TPa": [4.06, 5.08, 4.09], "longitudinal_sound_speed_km_per_s": 5.04, "transverse_sound_speed_km_per_s": 2.69, "mean_sound_speed_km_per_s": 3.0, "debye_temperature_K": 310, "minimum_lattice_thermal_conductivity_W_per_m_K": 0.7}, "structure": {"cell": {"a": 6.964, "b": 6.979, "c": 12.07, "beta": 125.14}, "sites": [["Ba", "4e", 0.2567, 0.0372, 0.7497], ["Sc", "2a", 0, 0, 0], ["Ta", "2d", 0.5, 0, 0.5], ["S", "4e", 0.2014, 0.0016, 0.2559], ["S", "4e", 0.2531, 0.712, 0.0289], ["S", "4e", 0.3163, 0.2224, 0.0278]], "relaxed_in": "r²SCAN", "starting_structure": "a calculated one from the Open Quantum Materials Database"}, "ground_state": {"method": "r²SCAN", "program": "dft", "energy_above_hull_meV_per_atom": 19, "magnetic_order": "none"}, "notes_on_the_results": {"notes": ["The remaining notes are on the crystal's structure and ground state.", "At its size, the gap in r²SCAN is typically 20 to 40% too narrow, by our tests, and can be under half the real one."]}, "run_times": {"this_property": ["r²SCAN relaxation in a fixed cell for the elastic constants, 9 runs (20 atoms, 36 k-points): from 14 s (3 steps) to 28 s (5 steps) on 16 vCPUs (AMD EPYC), summing to 3.1 min."]}}